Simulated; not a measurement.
{"formula": "Sr5As2P6", "space_group": "C2/m", "property": "effective masses", "method": {"name": "r²SCAN+rVV10 without spin–orbit coupling or phonons, as the bare bands' conductivity masses, averaged over each edge's carriers at 300 K", "program": "The DFT code and BoltzTraP2 26.3.1", "known_error": "In our tests against HSE06 with spin–orbit coupling, r²SCAN's mean masses were 8% off for the electrons of 12 semiconductors and 13% off for the holes of nine, which were mostly too light."}, "notes": ["A carrier's mass is the harmonic mean over directions.", "The distance to the next band is the least at one k-point, among the states within 0.1 eV of the edge.", "Coordinates of k are in the reciprocal axes of the conventional cell.", "The remaining notes are on the crystal's structure and ground state.", "The gap in r²SCAN+rVV10 is typically 20 to 30% too narrow, by our tests."], "structure": {"cell": {"a": 7.299, "b": 12.474, "c": 7.862, "beta": 107.91}, "sites": [["Sr", "2a", 0, 0, 0], ["Sr", "4g", 0, 0.3209, 0], ["Sr", "4h", 0, 0.1686, 0.5], ["As", "4i", 0.2811, 0, 0.7417], ["P", "4i", 0.4426, 0, 0.3401], ["P", "8j", 0.225, 0.3533, 0.7351]], "relaxed_in": "r²SCAN+rVV10", "starting_structure": "a calculated one, made by putting other elements into a structure from the Materials Project or the Crystallography Open Database and relaxing it with the learned potential PET-OMat"}, "values": {"electron_mass_mₑ": 0.51, "electron_masses_by_direction_mₑ": {"at 2° from [101]": 0.33, "along b": 0.6, "at 6° from [10−1]": 0.85}, "electron_density_of_states_mass_mₑ": 0.59, "effective_density_of_conduction_states_at_300_K_per_cm3": 1.1e+19, "conduction_bottom_at": "zone-boundary point k = (0, 0, 0.5)", "distance_to_the_next_conduction_band_eV": 0.27, "hole_mass_mₑ": 0.78, "hole_masses_by_direction_mₑ": {"at 3° from a": 0.45, "along b": 0.83, "at 3° from the normal to the ab plane": 2.3}, "hole_density_of_states_mass_mₑ": 1.4, "effective_density_of_valence_states_at_300_K_per_cm3": 4.3e+19, "valence_top_at": "near k = (0.63, 0, −0.35)", "distance_to_the_next_valence_band_eV": 0.19}, "ground_state": {"method": "r²SCAN+rVV10", "program": "dft", "energy_above_hull_meV_per_atom": 12, "magnetic_order": "none"}, "run_times": {"this_property": ["r²SCAN+rVV10 single point with band energies, 6 runs (13 atoms, 30 k-points): from 9 s (bands at 53 k-points) to 29 s (bands at 320 k-points) on 16 vCPUs (AMD EPYC), summing to 1.8 min.", "r²SCAN+rVV10 single point with band energies (13 atoms, 30 k-points, bands at 1 k-point): 10 s on 4 vCPUs (AMD EPYC).", "BoltzTraP2, band interpolation and Boltzmann transport (13 atoms, 5 bands, 673 irreducible k-points): 36 s on 4 vCPUs (AMD EPYC).", "Together these used 32 vCPU-minutes."]}}